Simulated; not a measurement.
{"formula": "La(CN2)F", "space_group": "Cmcm", "property": "elastic stiffness", "method": {"name": "r²SCAN, from the stresses under strains of about 1% with the atoms relaxed, at 0 K", "program": "dft", "known_error": "In our tests of r²SCAN on semiconductors and insulators without moments, the bulk modulus was typically 6% from the measured one (167 crystals), and the shear modulus 4%, mostly too high (57)."}, "notes": ["The constants are the independent ones, in Voigt's notation, with x along a and y in the plane of a and b.", "The first three moduli are a polycrystal's, as Hill's means of Reuss's and Voigt's bounds, and they give the sound speeds and the Debye temperature. The hydrostatic bulk modulus is a single crystal's, in the limit of zero pressure. The minimum conductivity is Cahill's estimate of what vibrations alone would carry in the same solid fully disordered, at high temperature, and isn't the crystal's.", "An elastically stable crystal can still have unstable vibrations.", "The remaining notes are on the crystal's structure and ground state.", "The gap in r²SCAN is typically 20 to 30% too narrow, by our tests."], "values": {"bulk_modulus_GPa": 105, "shear_modulus_GPa": 41.4, "young_modulus_GPa": 110, "poisson_ratio": 0.33, "elastically_stable": true, "elastic_constants_GPa": {"C11": 162, "C12": 93.3, "C13": 86.5, "C22": 149, "C23": 69.9, "C33": 141, "C44": 53.6, "C55": 57.7, "C66": 35.4}, "density_g_per_cm3": 4.95, "hydrostatic_bulk_modulus_GPa": 104, "bulk_modulus_bounds_GPa": [104, 106], "shear_modulus_bounds_GPa": [40.0, 42.8], "universal_anisotropy_index": 0.37, "bulk_over_shear_modulus": 2.53, "young_moduli_along_x_y_z_GPa": [86.9, 91.1, 90.6], "linear_compressibilities_along_x_y_z_per_TPa": [1.89, 3.58, 4.16], "longitudinal_sound_speed_km_per_s": 5.69, "transverse_sound_speed_km_per_s": 2.89, "mean_sound_speed_km_per_s": 3.24, "debye_temperature_K": 408, "minimum_lattice_thermal_conductivity_W_per_m_K": 1.1}, "structure": {"cell": {"a": 3.876, "b": 8.735, "c": 7.841}, "sites": [["La", "4c", 0, 0.2774, 0.25], ["C", "4a", 0, 0, 0], ["N", "8f", 0, 0.1316, 0.5525], ["F", "4c", 0, 0.5822, 0.25]], "relaxed_in": "r²SCAN", "starting_structure": "a calculated one from the Materials Project"}, "ground_state": {"method": "r²SCAN", "program": "dft", "energy_above_hull_meV_per_atom": 0, "magnetic_order": "none"}, "run_times": {"this_property": ["r²SCAN relaxation in a fixed cell for the elastic constants, 6 runs (10 atoms, 144 k-points): from 15 s (6 steps) to 21 s (7 steps) on 16 vCPUs (AMD EPYC), summing to 1.8 min.", "r²SCAN relaxation in a fixed cell for the elastic constants (10 atoms, 144 k-points, 1 step): 10 s on 4 vCPUs (AMD EPYC).", "Together these used 30 vCPU-minutes."]}}